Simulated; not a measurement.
{"formula": "Sr3Cu2O4F2", "space_group": "I4/mmm", "property": "infrared spectrum", "method": {"name": "r²SCAN, from the harmonic vibrations at Γ and the Born charges, with those charges from Berry phases, and with the electronic permittivity in HSE06", "program": "dft", "known_error": "In our tests of r²SCAN on 200 measured infrared and Raman lines of 41 crystals, half of the frequencies were within 1.6% and nine in ten within 7%, soft ones worst, but no intensity was compared with a measurement; none of those tests was on a magnet."}, "notes": ["In our tests HSE06's electronic permittivity was 5% below the measured one in MnO, and 7 to 25% below PBEsol+U's in four oxides.", "By symmetry, the optical modes are 4A1g + B1g + 5Eg, seen in Raman spectra alone; 4A2u + 5Eu, seen in infrared spectra alone; and B2u, seen in neither.", "Only a few kinds of bond are examined in naming a mode's motion, so it may also stretch others.", "The magnetic order has less symmetry than the atoms, and the modes are averaged over its domains, so any splitting that it causes is left out.", "The lines are at their harmonic, transverse frequencies. Stability away from Γ wasn't calculated. Intensities are areas, averaged over directions and for a mole of the formula as it's written. A relative one has the largest as 100, and is null where symmetry forbids the line. Brackets give the direction of the field that is absorbed. Only the main shares of the kinetic energy are given.", "The remaining notes are on the crystal's structure and ground state.", "r²SCAN can choose the wrong magnetic order, or give one to a crystal that really has none."], "caution": "The crystal's structure or ground state is in some doubt; see the notes after the results.", "structure": {"cell": {"a": 3.87, "c": 20.22}, "sites": [["Sr", "2a", 0, 0, 0], ["Sr", "4e", 0, 0, 0.1688], ["Cu", "4e", 0, 0, 0.4161], ["O", "8g", 0, 0.5, 0.0864], ["F", "4e", 0, 0, 0.2911]], "relaxed_in": "r²SCAN", "starting_structure": "a calculated one from the Open Quantum Materials Database"}, "values": {"infrared_active_lines": 9, "strongest_line_cm-1": 574, "its_intensity_km_per_mol": 2146, "total_intensity_km_per_mol": 5223, "highest_polar_longitudinal_frequency_cm-1": 664, "lines": [{"frequency_cm-1": 54, "symmetry": "Eu (⊥ c)", "relative_intensity": 18, "raman_active": false, "kinetic_energy": "F 89%"}, {"frequency_cm-1": 64, "symmetry": "Eg", "relative_intensity": null, "raman_active": true, "kinetic_energy": "Sr 72%, Cu 19%"}, {"frequency_cm-1": 114, "symmetry": "Eu (⊥ c)", "relative_intensity": 0, "raman_active": false, "kinetic_energy": "Sr 93%"}, {"frequency_cm-1": 127, "symmetry": "A1g", "relative_intensity": null, "raman_active": true, "kinetic_energy": "Cu 87%"}, {"frequency_cm-1": 130, "symmetry": "Eg", "relative_intensity": null, "raman_active": true, "kinetic_energy": "F 74%, Cu 17%"}, {"frequency_cm-1": 160, "symmetry": "A2u (∥ c)", "relative_intensity": 1, "raman_active": false, "kinetic_energy": "Cu 62%, Sr 35%"}, {"frequency_cm-1": 168, "symmetry": "Eg", "relative_intensity": null, "raman_active": true, "kinetic_energy": "Cu 41%, F 25%, Sr 24%"}, {"frequency_cm-1": 177, "symmetry": "Eu (⊥ c)", "relative_intensity": 10, "raman_active": false, "kinetic_energy": "Cu 46%, Sr 42%"}, {"frequency_cm-1": 197, "symmetry": "A2u (∥ c)", "relative_intensity": 10, "raman_active": false, "kinetic_energy": "Sr 72%, F 25%"}, {"frequency_cm-1": 198, "symmetry": "A1g", "relative_intensity": null, "raman_active": true, "kinetic_energy": "Sr 86%"}, {"frequency_cm-1": 226, "symmetry": "B2u", "relative_intensity": null, "raman_active": false, "kinetic_energy": "O 100%"}, {"frequency_cm-1": 270, "symmetry": "B1g", "relative_intensity": null, "raman_active": true, "kinetic_energy": "O 100%"}, {"frequency_cm-1": 272, "symmetry": "A2u (∥ c)", "relative_intensity": 37, "raman_active": false, "kinetic_energy": "F 36%, Sr 32%, O 24%"}, {"frequency_cm-1": 284, "symmetry": "A1g", "relative_intensity": null, "raman_active": true, "kinetic_energy": "F 99%"}, {"frequency_cm-1": 358, "symmetry": "Eu (⊥ c)", "relative_intensity": 65, "raman_active": false, "kinetic_energy": "O 87%"}, {"frequency_cm-1": 367, "symmetry": "Eg", "relative_intensity": null, "raman_active": true, "kinetic_energy": "O 88%"}, {"frequency_cm-1": 377, "symmetry": "A2u (∥ c)", "relative_intensity": 2, "raman_active": false, "kinetic_energy": "O 61%, F 28%"}, {"frequency_cm-1": 420, "symmetry": "A1g", "relative_intensity": null, "raman_active": true, "kinetic_energy": "O 87%"}, {"frequency_cm-1": 573, "symmetry": "Eg", "relative_intensity": null, "raman_active": true, "kinetic_energy": "O 88%", "motion": "stretches Cu–O"}, {"frequency_cm-1": 574, "symmetry": "Eu (⊥ c)", "relative_intensity": 100, "raman_active": false, "kinetic_energy": "O 87%", "motion": "stretches Cu–O"}]}, "ground_state": {"method": "r²SCAN", "program": "dft", "energy_above_hull_meV_per_atom": 31, "magnetic_order": "antiferromagnetic"}, "notes_on_the_results": {"notes": ["The Born charges, as means over directions and each element's atoms, are 2.44 for Sr, 1.89 for Cu, −2.06 for O and −1.42 for F. A line's dipole needn't follow from the mean Born charges, since their principal values run from 0.54 to 2.56 for Cu, from −3.13 to −1.32 for O and from −1.97 to −1.14 for F.", "The remaining notes are on the crystal's structure and ground state.", "Without a U, the gap in r²SCAN of a compound with moments on an open d shell can be several times too narrow."]}, "run_times": {"this_property": ["r²SCAN finite-difference Γ-point phonons with their ground state, 2 runs (22 atoms, spin-polarised): 6.0 min (72 k-points) and 27 min (320 k-points) on 16 vCPUs (Intel Xeon).", "r²SCAN single point with Berry-phase polarisation, 15 runs (22 atoms, 7×7×7 k-mesh, spin-polarised): 31 s to 4.1 min each on 16 vCPUs, summing to 29 min.", "HSE06 single point (22 atoms, 32 k-points, spin-polarised): 39 s on 16 vCPUs (AMD EPYC).", "HSE06 DFPT permittivity and Born charges with their ground state (22 atoms, 32 k-points, further k-points of its own for the field's response, spin-polarised): 6.6 min on 32 vCPUs (Intel Xeon).", "Together these used 20 vCPU-hours."]}}